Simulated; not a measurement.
{"formula": "CsErCdTe3", "space_group": "Cmcm", "property": "point defect", "of": {"defect": "Cd vacancy"}, "method": {"name": "HSE06 supercell at one k-point, with the atoms held where r²SCAN+rVV10 left them after a search in PBEsol, and corrected for its size", "program": "VASP 6.6.1, with our DFT code for the band gap and the permittivities, and pydefect 0.10.1 for the correction", "known_error": "This sort of defect wasn't checked systematically, but donors' levels deeper than 0.1 eV were 0.3 eV from measured ones on average, and anion vacancies' 0.5 eV; it binds localised holes less deeply than our study in r²SCAN, by up to 2 eV in the widest gaps."}, "notes": ["Charges from +2 to −2 were calculated, in a supercell of 48 atoms whose images lie 10.7 Å apart. There, at one mean-value k-point, away from Γ, VASP relaxed 25 defect structures with PBEsol, and then, with r²SCAN+rVV10, the best at each charge that the defect held. A relaxation stops, often at its first step in the second functional, once it is predicted to gain under 4 meV more in the first or 8 meV in the second, and that gain is counted. One that runs out of steps may have up to 50 meV left. The size correction (after Kumagai and Oba) uses a static permittivity of 7.3 to 14.3 by axis.", "At a charge of 0 or above, the vacancy's holes can bond the anions around it in many ways. So further starting structures brought those anions together, or moved one towards the empty site. The most promising new structures, if any, were also relaxed in r²SCAN+rVV10, and count where it finds them clearly lower. A still lower one isn't ruled out.", "Only the nearest neighbours are listed, so longer bonds may be left out.", "The remaining notes are on the crystal's structure and ground state.", "Er is calculated as trivalent, with its 4f electrons held in the core, so their moment and levels are left out. Its PAW file is pslibrary's, regenerated with an added f projector that was set by agreement with VASP.", "The gap in r²SCAN+rVV10 is typically 20 to 30% too narrow, by our tests.", "With spin–orbit coupling a gap in r²SCAN+rVV10 is usually too narrow, so it needn't be nearer the real one than the gap without.", "The ground state's values with spin–orbit coupling are our DFT code's without it, plus the changes that VASP finds in r²SCAN, since our DFT code can't add it with our PAW files that hold 4f electrons in the core."], "caution": "The crystal's structure or ground state is in some doubt; see the notes after the results.", "values": {"host_band_gap_eV": 2.2, "stable_charges": [0, -2], "transition_levels": [{"charges": "0/-2", "above_valence_band_eV": 0.69, "below_conduction_band_eV": 1.51}]}, "structure": {"cell": {"a": 4.465, "b": 16.732, "c": 11.707}, "sites": [["Cs", "4c", 0, 0.2511, 0.25], ["Er", "4a", 0, 0, 0], ["Cd", "4c", 0, 0.5416, 0.25], ["Te", "4c", 0, 0.9362, 0.25], ["Te", "8f", 0, 0.3762, 0.5435]], "relaxed_in": "r²SCAN+rVV10", "starting_structure": "a measured one from the Crystallography Open Database"}, "ground_state": {"method": "r²SCAN+rVV10", "program": "our DFT code", "energy_above_hull_meV_per_atom": 0, "magnetic_order_without_4f_moments": "none"}, "notes_on_the_results": {"notes": ["VASP then ran HSE06 on five of the defect's structures and on the perfect cell, with the atoms held. Those are the states that were stable in r²SCAN or might become so, and the hybrid hasn't tested any other charge. The valence-band top is the perfect cell's highest level, moved by r²SCAN's step from its k-point to the true top, and the gap of 2.2 eV is HSE06's by our DFT code. These values leave out spin–orbit coupling, which narrows the ground state's gap by 0.26 eV. The 4f electrons of Er are held in the core, so any band edge, level or trapping that they would bring is left out.", "As the Fermi level rises through the gap, the defect's charge goes from 0 to −2. (0/−2) lies 0.69 eV above the valence-band top and 1.51 eV below the conduction-band bottom. It takes more than one electron at once (negative U), and there the charge −1 lies 0.15 eV higher. No positive state was found to be stable in the gap (though the crossing (+2/0) lies only 0.13 eV inside the valence band).", "Counting from the valence-band top, the study from r²SCAN+rVV10's energies, in the same gap, has (0/−1) unsettled at 0.35 eV; (−1/−2) at 0.77 eV. That study's energy at a charge of −1 isn't plain r²SCAN's, whose self-interaction tends to spread a carrier. The trapped hole's energy is taken from its orbital, as calculated in the same structure without that carrier.", "At a charge of −2, its 4 nearest Te (at first 2.78 to 2.85 Å away) move about 0.05 Å inwards. At a charge of 0, one Te atom nearby moves 1.0 Å towards the site, and then has 1 Te at 2.82 Å and 2 Er at 3.03 to 3.22 Å, while one other Te atom moves 0.9 Å towards the site.", "With self-interaction taken out, the study in r²SCAN traps a hole 0.77 eV from the valence-band top, at a charge of −1. Methods can differ by half an eV or more on such a carrier, even on one structure.", "The remaining notes are on the crystal's structure and ground state.", "The ground state's band edges weren't searched for again with spin–orbit coupling, so its gap with that may be too wide."]}, "run_times": {"this_property": ["Our DFT code, r²SCAN single point, 2 runs (12 atoms): 7 s (24 k-points) and 13 s (120 k-points) on 4 vCPUs (AMD EPYC).", "Our DFT code, r²SCAN single point with band energies (12 atoms, 24 k-points, bands at 48 k-points): 9 s on 16 vCPUs (AMD EPYC).", "Our DFT code, r²SCAN single point with band energies, 2 runs (12 atoms): 7 s (24 k-points, bands at 8 k-points) and 11 s (81 k-points, bands at 4 k-points) on 4 vCPUs (AMD EPYC).", "Our DFT code, HSE06 single point with band energies (12 atoms, 24 k-points, bands at 1 k-point): 2.1 min on 16 vCPUs (Intel Xeon).", "Our DFT code, r²SCAN DFPT Γ-point phonons, permittivity and Born charges with their ground state (12 atoms, 48 k-points, 256-point k-mesh for the field's response in a reduced basis): 13 min on 16 vCPUs (Intel Xeon).", "pydefect, finite-size charge corrections, 31 runs: 2 to 4 s each on 4 vCPUs, summing to 83 s.", "Its runs, timed or not, include those on the perfect crystal, and the semilocal search for the defect's structures."]}}